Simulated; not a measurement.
{"formula": "HfZn2Sn", "space_group": "P4/mmm", "property": "phonon-limited electrical resistivity", "method": {"name": "Harmonic phonons and their coupling to the electrons by linear response in r²SCAN, without spin–orbit coupling, and then the Boltzmann equation, whose result our own script scales to the converged plasma energy", "program": "dft", "known_error": "In our tests it gave 0.35 to 1.6 times the measured resistivities of 37 compounds, and typically 0.85 times."}, "notes": ["The mesh of phonons stands for a supercell 12 Å wide. The electrons' smearing of 0.4 eV, with which the phonons were calculated, can hide a weak charge-density wave. For the sums over the Fermi surface, the phonons and their coupling were interpolated onto a much denser mesh.", "The resistivity that is given without an axis is the inverse of the conductivity's mean over directions, the mean free path is a mean too, and the plasma energy a root mean square.", "In our tests on 20 superconductors, λ in r²SCAN was typically 1.5 times the value inferred from experiment.", "The remaining notes are on the crystal's structure and ground state.", "r²SCAN puts grey tin, the reference for Sn, about 0.1 eV per atom too far below white tin, the metal (against the real difference in Mehl et al., arXiv:2010.07168). So a metal's formation energy can be about 0.1 eV too high for each Sn atom, as our fit to measured intermetallics also finds, with a wide scatter. That changes its energy above the hull only where elemental Sn is a competing phase."], "caution": "Some of these results are doubtful; see the notes after them.", "structure": {"cell": {"a": 4.155, "c": 4.122}, "sites": [["Hf", "1a", 0, 0, 0], ["Zn", "2e", 0, 0.5, 0.5], ["Sn", "1c", 0.5, 0.5, 0]], "relaxed_in": "r²SCAN", "starting_structure": "a calculated one from the Alexandria database"}, "values": {"resistivity_300K_microohm_cm": 12, "resistivity_by_axis_300K_microohm_cm": {"a": 11, "c": 12}, "resistivity_rise_300K_percent_per_K": 0.35, "resistivity_77K_microohm_cm": 2.1, "resistivity_of_8nm_wire_along_best_of_three_axes_300K_microohm_cm": 31, "current_weighted_mean_free_path_300K_nm": 13, "drude_lifetime_300K_fs": 12, "electronic_thermal_conductivity_by_wiedemann_franz_300K_W_per_m_K": 63, "plasma_energy_eV": 5.9, "plasma_energy_by_axis_eV": {"a": 6.0, "c": 5.8}, "root_mean_square_fermi_speed_1e6_m_per_s": 0.89, "states_of_both_spins_at_fermi_level_per_eV_per_atom": 0.3, "electron_phonon_coupling_lambda": 0.34, "transport_electron_phonon_coupling": 0.35, "phonon_energy_below_which_half_of_the_transport_coupling_lies_meV": 13, "phonon_energy_below_which_half_of_the_resistivity_at_77K_lies_meV": 12}, "ground_state": {"method": "r²SCAN", "program": "dft", "energy_above_hull_meV_per_atom": 13, "magnetic_order": "none"}, "notes_on_the_results": {"notes": ["In μΩ cm, the resistivity is 1207 times the transport coupling, λ_tr, over the square of the plasma energy in eV, times 0.97 for how fully 300 K excites the phonons, and times 0.98 for the rest: the current favours the states that scatter least, and the bands change within kT of the Fermi level. The rise with temperature and the value at 77 K are by Ziman's formula, which at 77 K lay 10 to 80% above the full Boltzmann equation in our tests.", "The wire is a square one along a, the best of three directions at right angles, whose walls scatter every electron diffusely. Wires in other directions may differ: in our two tests on cubic metals, they gave up to 7% more in NiAl, and about twice as much in ReO₃.", "The mean free path isn't scaled to the converged plasma energy, and its convergence with the mesh for the Fermi surface wasn't checked. With an eighth of the points on the mesh for the Fermi surface, the resistivity comes out within 1%, and the wire's differs by under 1%. The full mesh's density of states is within 3% of the converged one. The phonons' own mesh wasn't refined. The phonons were calculated directly at none of the wavevectors that would double the primitive cell, so an instability there could be missed."]}, "run_times": {"this_property": ["r²SCAN single point (4 atoms, 128 k-points): 5 s on 4 vCPUs (Intel Xeon).", "r²SCAN relaxation (4 atoms, 588 k-points, 4 steps): 13 s on 4 vCPUs (Intel Xeon).", "r²SCAN relaxation (4 atoms, 2,816 k-points, 4 steps): 10 s on 16 vCPUs (Intel Xeon).", "r²SCAN DFPT electron–phonon coupling with its ground state, Boltzmann resistivity and Eliashberg equations (4 atoms, 9×9×9 k-mesh, 3×3×3 q-mesh, 20×20×20 fine k- and q-mesh): 3.9 min on 60 vCPUs (Intel Xeon).", "Together these used 4.0 vCPU-hours."]}}